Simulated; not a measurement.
{"what": "The passage of one Mo atom through graphene with a four-atom hole (one C and its three neighbours) whose 6 rim atoms each carry one H.", "series": ["Metals through graphene with a four-atom hole (one C and its three neighbours) whose 6 rim atoms each carry one H (the metal changes)", "Mo through openings in graphene (the opening changes)"], "method": "Plane-wave PAW DFT in our DFT code, with a smooth cutoff about 510 eV, Gaussian smearing of 0.05 eV, a dipole correction and a search for lower electronic states at each minimum and top. Structures, and every value that names no other method, are from r²SCAN+rVV10 on a shifted 2×2 k-mesh, at its own lattice constant. The values of HSE06+rVV10, rev-vdW-DF2, RPBE are single points at those structures, and not their own minima or saddles. HSE06's rVV10 has our DFT code's own fitted damping. RPBE has no dispersion. Each value under energies includes the change that r²SCAN+rVV10 gave on a shifted 4×4 k-mesh. The periodic cell is neutral, with one guest, and the sheet free-standing, with no substrate, metal film or field. Energies are static, with no zero-point or thermal terms, and with collinear spin and no spin–orbit coupling.", "search": "The learned potential PET-MAD-S 1.6 proposed the structures: it dropped the atom on up to ten spots of each face (or of one, where they're alike) and put it at 16 random places in the sheet, all within 3.0 Å of the defect's middle, and relaxed 6 ways through, of which 2 had their minima relaxed in DFT. The minima and tops given here were then relaxed in r²SCAN+rVV10, with every atom free and the cell fixed, the tops by a climbing elastic band. The atom was also dropped into the widest channel in r²SCAN+rVV10 itself. The path is the lowest over all those hops, which may be joined through copies by symmetry. Hops that looked far lower than the highest weren't climbed. No path was tried on which the atom stays behind in place of one of the sheet's, so a lower route may exist.", "lab_check": "The barriers are unchecked, as we found no measured one for a metal's passage through a known opening. Against related measurements, mostly on supported sheets or bulk crystals, r²SCAN+rVV10 missed two of our marks. Taking a top under the free atom's energy plus 0.3 eV as passable, it gave 4 of 5 reported outcomes (3 of them inferred with DFT's help), but not the only one that was blocked, Au at bilayer silica. For K on graphene it gave a binding 46% (0.46 eV) stronger, and a height just over 7% lower, than those on graphite, against marks of 25% and 7%. It met our marks on 6 bond lengths in graphene's holes (1.2% off on average; 4 are EXAFS fits of N-doped carbon powders) and on adatoms' sites and magnetism (5 of 6 right, but not Co's site).", "known_errors": "The search can miss a lower path or minimum. A second one, with other random starts and twice the effort, moved 5 of 58 random cases' barriers by over 0.1 eV: one down by 0.4 eV (53%), and four up by 8 to 14%. Another learned potential led DFT to a barrier over 0.1 eV lower in 2 of 27 (by 4 to 5%), and to such a deeper minimum in 1 of 28 (by 7% of its binding). Cells about twice as large moved 10 barriers by 0.05 eV on average (1.5% of their mean, but 45% of the smallest), and their binding energies by up to 7%, though the cases that depend most on the k-mesh weren't among them. In 4 cases VASP, on the same structures, differed by up to 0.02 eV in the barrier (at most 8%) and up to 0.13 eV in the binding energy (29% of that one).", "definitions": "A minimum counts if the guest has pulled none of the sheet's atoms from its place and lies within 3.8 Å of the defect's axis, or else only where no other was found. A landing is the lowest such one that an atom dropped from that side relaxed into, which can lie within the sheet, or at which the proposed paths stopped at over 0.5 Å from the middle on that side, if the way from there has the same top. A barrier is the path's top over that landing, so it leaves out the energy to get away again afterwards. The binding energy is the free atom's and the empty sheet's, less that of the deepest minimum that counts, which needn't lie on the path. A height is over the sheet's middle plane, as that lies about the atom. The solid metal is bcc Mo.", "doubts": ["Some of these results are doubtful; see the notes after them."], "empty_sheet": {"cell": "C68H6", "unstrained_lattice_constant_A": 2.455, "faces_are_alike": true, "widest_straight_channel_radius_to_the_nuclei_A": 1.66, "buckling_A": 1.85, "cell_moment_muB": {"r²SCAN+rVV10": 2.0, "HSE06+rVV10": 2.0, "rev-vdW-DF2": 2.0, "RPBE": 2.0}, "work_function_of_the_upper_face_eV": 4.23, "about": "This is the lowest form that was found from starts near the plain cut. One whose atoms have hopped to other sites could be lower.", "largest_move_as_the_opening_relaxed_A": 1.59}, "free_atom_moment_muB": {"r²SCAN+rVV10": 6.0, "HSE06+rVV10": 6.0, "rev-vdW-DF2": 6.0, "RPBE": 6.0}, "outcome": "In r²SCAN+rVV10 the opening holds the atom 1.3 eV more tightly than the perfect sheet does, so getting away costs more than passing.", "energies": {"barrier_from_above_eV": {"r²SCAN+rVV10": 0.31, "HSE06+rVV10": 0.35, "rev-vdW-DF2": 0.31, "RPBE": 0.32}, "binding_energy_eV": {"r²SCAN+rVV10": 1.55, "HSE06+rVV10": 1.66, "rev-vdW-DF2": 2.0, "RPBE": 1.17}, "top_over_the_free_atom_eV": {"r²SCAN+rVV10": -1.24, "HSE06+rVV10": -1.31, "rev-vdW-DF2": -1.69, "RPBE": -0.85}, "deepest_minimum_over_the_solid_metal_eV": {"r²SCAN+rVV10": 4.44}, "top_over_the_solid_metal_eV": {"r²SCAN+rVV10": 4.75}, "deepest_minimum_over_an_adatom_on_the_perfect_sheet_eV": {"r²SCAN+rVV10": -1.26, "HSE06+rVV10": -1.39, "rev-vdW-DF2": -1.65, "RPBE": -1.35}, "top_over_an_adatom_on_the_perfect_sheet_eV": {"r²SCAN+rVV10": -0.94, "HSE06+rVV10": -1.04, "rev-vdW-DF2": -1.34, "RPBE": -1.03}}, "agreement": {"barrier_from_above": "The 4 functionals span 0.04 eV (13% of r²SCAN+rVV10's value), and agree on the sign.", "binding_energy": "The 4 functionals span 0.83 eV (54% of r²SCAN+rVV10's value), and agree on the sign.", "top_over_the_free_atom": "The 4 functionals span 0.84 eV (68% of r²SCAN+rVV10's value), and agree on the sign."}, "rates": {"about": "log₁₀ of the passages a second of an atom at the upper landing, by Arrhenius's law with an assumed, and not calculated, attempt frequency of 10¹³ per second. It leaves out getting away on the far side, and the atom's leaving by easier ways.", "at_100_C": {"r²SCAN+rVV10": 8.8, "HSE06+rVV10": 8.3, "rev-vdW-DF2": 8.8, "RPBE": 8.7, "spread_in_decades": 0.5}, "at_400_C": {"r²SCAN+rVV10": 10.7, "HSE06+rVV10": 10.4, "rev-vdW-DF2": 10.7, "RPBE": 10.6, "spread_in_decades": 0.3}}, "landing_from_above": {"height_A": 0.89, "nearest_neighbours_A": {"C": [2.13, 2.17]}, "guest_hirshfeld_moment_muB": 3.51, "guest_bader_charge_e": 0.9, "largest_move_of_a_sheet_atom_A": 2.18, "cell_moment_muB": {"r²SCAN+rVV10": 4.0, "HSE06+rVV10": 4.0, "rev-vdW-DF2": 4.0, "RPBE": 4.0}, "work_function_of_the_upper_face_eV": 4.03}, "top_of_the_path": {"height_A": -0.53, "nearest_neighbours_A": {"H": [2.13], "C": [2.16, 2.32, 2.43]}, "guest_hirshfeld_moment_muB": 3.5, "guest_bader_charge_e": 0.99, "largest_move_of_a_sheet_atom_A": 1.49, "cell_moment_muB": {"r²SCAN+rVV10": 4.0, "HSE06+rVV10": 4.0, "rev-vdW-DF2": 4.0, "RPBE": 4.0}, "work_function_of_the_upper_face_eV": 3.87, "energy_of_bending_the_sheet_alone_eV": 1.44}, "lower_minimum_with_an_atom_of_the_sheet_out_of_its_place": {"under_the_deepest_that_counts_eV": 0.23, "height_A": 1.11, "from_the_axis_A": 1.21, "nearest_neighbours_A": {"H": [1.7], "C": [2.02, 2.09]}, "sheet_bonds_opened": ["C–H from 1.08 to 2.74 Å"]}, "path": {"about": "From above to below, in r²SCAN+rVV10, without the finer mesh. Energies count from the landing from above, and the images' include the smearing's entropy.", "steps": [{"minimum_eV": 0.0, "height_A": 0.89, "nearest_neighbours_A": {"C": [2.13, 2.17]}}, {"hop": "climbed", "top_eV": 0.37, "images_height_A": [0.89, 0.54, 0.1, -0.53, -0.89], "images_eV": [0.0, 0.29, 0.35, 0.37, 0.08], "images_cell_moment_muB": [4.0, 4.0, 4.0, 4.0, 4.0]}, {"minimum_eV": 0.0, "height_A": -0.89, "nearest_neighbours_A": {"C": [2.13, 2.17]}}], "crosses_this_far_from_the_axis_A": 0.6, "higher_paths_tops_eV": [0.58, 1.54]}, "structures": {"about": "Cartesian positions in Å, from r²SCAN+rVV10, of the guest and of 24 of the sheet's atoms about its way.", "cell": [[14.728, 0.0, 0.0], [-7.364, 12.755, 0.0], [0.0, 0.0, 14.0]], "empty": ["C -1.37 2.21 0.92", "C -1.26 3.55 0.54", "C 1.23 -2.29 -0.92", "C 2.45 -2.87 -0.54", "C 2.52 0.05 -0.02", "C 3.68 -0.70 -0.20", "C 1.30 2.16 0.02", "C 2.51 1.45 0.00", "C -0.01 4.25 0.35", "C 1.24 3.54 0.20", "C -3.67 -0.69 0.25", "C -3.65 -2.11 0.00", "C -2.43 -2.83 -0.25", "C -2.55 0.05 0.67", "C -3.72 2.15 0.33", "C -2.54 1.46 0.68", "C -1.23 -2.23 -0.67", "C -0.01 -2.93 -0.68", "H -1.23 -1.19 -0.97", "H -1.65 -0.47 0.97", "H -0.54 1.70 1.38", "H 0.41 1.59 -0.18", "H 1.58 -0.44 0.17", "H 1.20 -1.31 -1.38"], "landing_from_above": ["Mo 0.94 -0.44 0.38", "C -1.34 2.19 0.78", "C -1.25 3.53 0.43", "C 1.19 -2.23 -0.83", "C 2.47 -2.88 -0.56", "C 2.55 0.09 -0.92", "C 3.74 -0.70 -0.59", "C 1.31 2.19 -0.43", "C 2.51 1.49 -0.50", "C 0.00 4.23 0.23", "C 1.23 3.54 0.01", "C -3.69 -0.69 0.44", "C -3.67 -2.12 0.25", "C -2.46 -2.84 0.02", "C -2.57 0.06 0.79", "C -3.73 2.15 0.40", "C -2.53 1.46 0.70", "C -1.25 -2.23 -0.40", "C -0.04 -2.91 -0.44", "H -1.30 -1.22 -0.80", "H -1.66 -0.45 1.10", "H -0.44 1.67 1.09", "H 0.41 1.74 -0.86", "H 2.13 -0.09 -1.91", "H 1.11 -1.77 -1.82"], "top_of_the_path": ["Mo -0.67 0.33 -0.22", "C -1.41 2.17 0.98", "C -1.26 3.57 0.59", "C 1.25 -2.24 -0.82", "C 2.47 -2.85 -0.46", "C 2.60 0.03 0.36", "C 3.70 -0.70 -0.06", "C 1.39 2.13 0.66", "C 2.57 1.42 0.34", "C 0.00 4.24 0.50", "C 1.26 3.53 0.47", "C -3.71 -0.71 0.14", "C -3.67 -2.11 -0.10", "C -2.43 -2.81 -0.29", "C -2.60 0.03 0.70", "C -3.73 2.15 0.19", "C -2.61 1.46 0.69", "C -1.22 -2.17 -0.67", "C 0.02 -2.88 -0.65", "H -1.31 -1.32 -1.39", "H -2.06 -0.49 1.51", "H -0.87 1.85 1.87", "H 0.71 1.59 1.28", "H 1.71 -0.50 0.71", "H 1.26 -1.21 -1.16"]}, "notes_on_the_results": {"doubts": ["The finer k-mesh moved r²SCAN+rVV10's barrier from 0.36 to 0.31 eV, so it probably depends on the cell's size too."]}, "run_times": ["relaxation with r²SCAN+rVV10 in our DFT code (2 atoms): 4 s on 8 vCPUs (AMD EPYC).", "starting structures, relaxed by the learned potential PET-MAD-S 1.6 (74 atoms): 132 s on 4 vCPUs (AMD EPYC).", "r²SCAN+rVV10 relaxations in our DFT code, with searches for lower electronic states, 23 runs (74 to 75 atoms): 237 to 776 s each on 16 vCPUs (AMD EPYC).", "a search for resting places and paths, by the learned potential PET-MAD-S 1.6 (75 atoms): 1,730 s on 8 vCPUs (Intel Xeon).", "r²SCAN+rVV10 climbing elastic band in our DFT code, with a search for lower electronic states at its top, 8 runs (75 atoms): 1,107 to 3,060 s each on 16 vCPUs (AMD EPYC).", "single points in our DFT code, with searches for lower electronic states, by r²SCAN+rVV10, rev-vdW-DF2, RPBE, 4 runs (1 to 75 atoms): 44 to 471 s each on 16 vCPUs (AMD EPYC).", "HSE06+rVV10 single point in our DFT code, started from r²SCAN+rVV10's, with searches for lower electronic states, 4 runs (1 to 75 atoms): 12 to 47 s each on one H200.", "single points in our DFT code, with searches for lower electronic states, by r²SCAN+rVV10 (74 atoms): 157 s on 16 vCPUs (AMD EPYC).", "r²SCAN+rVV10 relaxation of the solid metal in our DFT code (1 atoms): 9 s on 8 vCPUs (AMD EPYC)."]}